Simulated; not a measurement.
{"formula": "LaNiO2", "space_group": "P4/mmm", "property": "the elastic constants, and the bulk, shear and Young's moduli", "method": {"name": "small strains, starting from the crystal as relaxed in LDA", "program": "our DFT code", "run_in": "LDA", "as_run": ["Our DFT code strained the relaxed crystal, in LDA."], "in_general": "The cell is strained slightly along each independent direction, its atoms are relaxed, and the elastic constants are read from the stresses, in the ground state's own method and magnetic order. The moduli are Hill's means for a dense polycrystal at 0 K. They say how a perfect crystal gives at first, and nothing of when it yields or breaks. Our DFT code, VASP or ABINIT gives the forces and stresses, and our own scripts fit the constants to them. Outside our DFT code they also relax the atoms, and they correct VASP's stress for its cutoff.", "caveats": ["The ground state's runs didn't search the filling of the open d or f shell, so a state of lower energy, perhaps with a gap, may have been missed."]}, "notes": ["Our DFT code strained the relaxed crystal, in LDA."], "structure": {"cell": {"a": 3.843, "c": 3.329}, "sites": [["La", "1a", 0, 0, 0], ["Ni", "1d", 0.5, 0.5, 0.5], ["O", "2e", 0, 0.5, 0.5]], "relaxed_in": "LDA", "starting_structure": "a calculated one from the Materials Project"}, "values": {"bulk_modulus_in_GPa": 183, "shear_modulus_in_GPa": 82, "Young's_modulus_in_GPa": 214}, "notes_on_the_results": {"notes": ["Elastic constants in GPa (atoms relaxed under strains of about 2%, x along a and y in the plane of a and b): C₁₁ = 356, C₁₂ = 142, C₁₃ = 100, C₃₃ = 273, C₄₄ = 60.8, C₆₆ = 87.7.", "A polycrystal, by Hill's mean: bulk modulus 183 GPa, shear modulus 81.9 GPa, Young's modulus 214 GPa, Poisson's ratio 0.31."]}, "run_times": {"this_calculation": ["Our DFT code, LDA relaxation in a fixed cell for the elastic constants, 5 runs (8 atoms, 13×13×13 k-mesh, spin-polarised, 1 step): 12 to 71 s each on 16 vCPUs, summing to 2.5 min."]}}